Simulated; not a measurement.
{"formula": "Ti6VSb2", "space_group": "P-62m", "property": "magnetic moments under pressure", "method": {"name": "r²SCAN, from cells of slightly less and more volume with the shape and atoms relaxed, at 0 K", "program": "dft", "known_error": "In our tests of r²SCAN on three strongly magnetic metals, the net moment's fall with pressure was within 12% of the measured one in two of them, but three times too small in YFe₂, and in 29 crystals whose d ln m/d ln V was 1 or more, another meta-GGA found no magnetic order in half, and typically differed by a factor of two in the rest."}, "notes": ["The values leave out spin–orbit coupling.", "The remaining notes are on the crystal's structure and ground state.", "r²SCAN can give a metal moments that are too large, or that the real one lacks, and can choose the wrong order."], "values": {"log_moment_slope_with_log_volume": 3.41, "hydrostatic_bulk_modulus_GPa": 113}, "structure": {"cell": {"a": 7.303, "c": 3.505}, "sites": [["Ti", "3f", 0.3891, 0, 0], ["Ti", "3g", 0.7573, 0, 0.5], ["V", "1a", 0, 0, 0], ["Sb", "2d", "1/3", "2/3", 0.5]], "relaxed_in": "r²SCAN", "starting_structure": "a calculated one from the Alexandria database"}, "ground_state": {"method": "r²SCAN", "program": "dft", "energy_above_hull_meV_per_atom": 63, "magnetic_order": "antiferromagnetic"}, "notes_on_the_results": {"notes": ["With 2% less and more volume (steps of 0.02 in ln V), and the shape and atoms relaxed, in the same magnetic order, the pressure changes by +2.36 and −2.17 GPa, which is a bulk modulus of 113 GPa. Each 1% of volume changes a by 0.28% and c by 0.45%.", "The integral of the spin density's size, which is 0.36 μB per atom, changes by −7.01% when squeezed and by +6.65% when stretched, so d ln m/d ln V is 3.41."]}, "run_times": {"this_property": ["r²SCAN relaxation in a fixed cell, 5 runs (36 atoms, 196 k-points, spin-polarised): from 87 s (1 step) to 5.0 min (4 steps) on 16 vCPUs (Intel Xeon), summing to 16 min."]}}